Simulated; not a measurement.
{"formula": "BaSrNF", "space_group": "R3m", "property": "large polarons", "method": {"name": "r²SCAN, by Fröhlich's model and Feynman's solution of it, from the band masses, the Born charges and the vibrations at Γ", "program": "dft", "known_error": "In our tests on six simple semiconductors and halides, the electrons' coupling lay within 20% of the value that follows from measurements in five (listed by Devreese, arXiv:cond-mat/0004497) and was half of it in CuCl (whose measured phonon we took from memory), and holes, edges of d or f bands and compounds of Pb, Bi or Po weren't tested."}, "notes": ["Masses are in electron masses, at the polar phonons' energy from each band edge, and α is the Fröhlich coupling. The model leaves out short-range forces, which can trap a carrier whatever its α.", "Here k is in the reciprocal vectors of the cell that is given.", "The remaining notes are on the crystal's structure and ground state.", "The gap in r²SCAN is typically 20 to 30% too narrow, by our tests."], "caution": "Some of these results are doubtful; see the notes after them.", "values": {"electron_frohlich_coupling": 1.71, "electron_polaron_binding_meV": 81, "electron_polaron_mass_m_e": 0.53, "hole_frohlich_coupling": null, "hole_polaron_binding_meV": null, "hole_polaron_mass_m_e": null, "mean_longitudinal_polar_phonon_meV": 47}, "structure": {"cell": {"a": 3.795, "c": 19.904}, "sites": [["Ba", "3a", 0, 0, 0], ["Sr", "3a", 0, 0, 0.1864], ["N", "3a", 0, 0, 0.5921], ["F", "3a", 0, 0, 0.776]], "relaxed_in": "r²SCAN", "starting_structure": "a calculated one from the Alexandria database"}, "ground_state": {"method": "r²SCAN", "program": "dft", "energy_above_hull_meV_per_atom": 16, "magnetic_order": "none"}, "notes_on_the_results": {"notes": ["ε∞ is 4.83 and ε₀ is 20.2, and 1/ε∞ − 1/ε₀, as a mean over directions, is 0.158. The longitudinal polar modes that screen most lie between 36 and 58 meV.", "Electrons, at Γ: the conductivity mass is 0.38, and α uses ⟨√m⟩² = 0.39. Summed over the polar modes, α is 1.71, and with a mean phonon of 46 meV the length √(ħ/2mω) is 14.5 Å. The polaron is bound by 81.4 meV, and its mass is 0.53. Another valley at the zone-boundary point k = (0, 0.5, 1), 0.06 eV further from the gap, is left out.", "Holes, at the zone-boundary point k = (0, 0.5, 1): the conductivity mass is 12, and α uses ⟨√m⟩² = 17. Summed over the polar modes, α is 11.77, and with a mean phonon of 45 meV the length √(ħ/2mω) is 2.3 Å. The polaron is bound by 790 meV, and its mass is 67000. With the band's anisotropy, the coupling is taken to add to the polaron's mass as α = 23.46 would in a round band. By direction and band, the masses run from about 4.1 to 280 or more, so one mass stands for them only roughly. The polaron's binding and mass are unsure, since so strongly coupled a carrier may well trap itself and hop, which a large polaron's model doesn't describe. None of these numbers for the holes counts as a value, since in r²SCAN another valley at a point near k = (0.33, 0.34, 0.5), or a flat stretch of the band, lies within 0.05 eV of their edge, and the model leaves that out."]}, "run_times": {"this_property": ["r²SCAN DFPT Γ-point phonons, permittivity and Born charges with their ground state (4 atoms, 196 k-points, further k-points of its own for the field's response): 35 s on 4 vCPUs (AMD EPYC).", "r²SCAN single point with band energies, 6 runs (4 atoms, 108 k-points): from 5 s (bands at 5 k-points) to 8 s (bands at 11 k-points) on 4 vCPUs (AMD EPYC), summing to 41 s.", "Together these used 5.1 vCPU-minutes."]}}